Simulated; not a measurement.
{"formula": "BaCdPH", "space_group": "R-3m", "property": "electric field gradients and quadrupole couplings", "method": {"name": "r²SCAN", "program": "dft", "known_error": "In our tests on 74 crystals, 83 quadrupole couplings of various elements lay typically 10% from the measured ones, and within 25% four times in five, though small ones can be far off."}, "notes": ["The gradients are for atoms at rest. Vzz is the tensor's principal value of largest size. A coupling is the size of eQVzz/h, for the isotope's tabulated quadrupole moment Q (Stone, IAEA, INDC(NDS)-0833, 2021). A site's number counts its element's sites in the structure's order.", "Our tests had no ²H."], "structure": {"cell": {"a": 4.455, "c": 32.524}, "sites": [["Ba", "3a", 0, 0, 0], ["Ba", "3b", 0, 0, 0.5], ["Cd", "6c", 0, 0, 0.2504], ["P", "6c", 0, 0, 0.1034], ["H", "6c", 0, 0, 0.3096]], "relaxed_in": "r²SCAN", "starting_structure": "a calculated one from the Alexandria database"}, "values": {"sites": {"Ba1": {"Vzz_1e21_V_per_m2": -2.63, "asymmetry": 0.0, "Vzz_axis": "along c (towards a neighbouring P)", "isotope": "137Ba", "quadrupole_coupling_size_MHz": 15.0, "highest_NQR_line_MHz": 7.5}, "Ba2": {"Vzz_1e21_V_per_m2": 0.179, "asymmetry": 0.0, "Vzz_axis": "along c", "isotope": "137Ba", "quadrupole_coupling_size_MHz": 1.02, "highest_NQR_line_MHz": 0.511}, "Cd": {"Vzz_1e21_V_per_m2": 1.59, "asymmetry": 0.0}, "P": {"Vzz_1e21_V_per_m2": -5.52, "asymmetry": 0.0}, "H": {"Vzz_1e21_V_per_m2": 0.26, "asymmetry": 0.0, "isotope": "2H", "quadrupole_coupling_size_MHz": 0.018, "highest_NQR_line_MHz": 0.013}}}, "ground_state": {"method": "r²SCAN", "program": "dft", "energy_above_hull_meV_per_atom": 0, "magnetic_order": "none"}, "notes_on_the_results": {"notes": ["The remaining notes are on the crystal's structure and ground state.", "At its size, the gap in r²SCAN is typically 20 to 40% too narrow, by our tests, and can be under half the real one."]}, "run_times": {"this_property": ["r²SCAN single point with electric field gradients (8 atoms, 338 k-points): 15 s on 4 vCPUs (Intel Xeon)."]}}